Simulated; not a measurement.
{"formula": "Ca3Mg2Zn", "space_group": "Cmcm", "property": "orbital make-up of the electronic states", "method": {"name": "r²SCAN, with Löwdin's projections of the states", "program": "our DFT code", "known_error": "In our tests on 61 crystals, our DFT code and VASP agreed within 0.05 eV on a centre and 1 point on a share nine times in ten, but another choice of orbitals often changes a share by 10 to 60% of itself, and typically moves a centre by 0.1 eV, or by 0.3 for an early metal's d and 0.7 for a metal's p."}, "notes": ["Our DFT code projects the states on free atoms' orbitals, made orthogonal by Löwdin's method, and our own script averages over energy, so counts and shares are approximate.", "A shell's centre is the mean energy of the middle 80% of its filled states, over all its element's atoms, and its marks are the means around their 10% and 90% points. Its count includes its share of the bonds, so a formally empty shell has one too.", "In our tests against measurement (in arXiv:1505.05245 and arXiv:2007.11150), r²SCAN put the d states of Zn and Cd 1.6 to 3.2 eV too high.", "Energies are from the Fermi level, and states are counted down to −17 eV. A shell may have gaps between its marks, so its centre is a mean and needn't be a level. Weight in a distant band can pull a mark far out, and the centre too.", "Densities of states are of both spins, and are converged to about 5%, except beside narrow peaks and in dips. Those at the Fermi level are averaged over about 0.1 eV, so beside a steep edge they take in its tail.", "The empty d shell of Ca is projected on for the shares, and not for the counts.", "The d shell of Ca is wide enough to take in part of the neighbours' states, so its weight at the Fermi level can be too high."], "caution": "Some of these results are doubtful; see the notes after them.", "values": {"filled_shells": {"Zn 3d": {"electrons_per_atom": 10.0, "centre_eV": -7.19, "lower_mark_eV": -7.3, "upper_mark_eV": -7.1}}, "states_at_the_fermi_level_per_eV_per_atom": 0.72, "mean_states_per_eV_per_atom_in_ranges_from_the_fermi_level": {"−1.5 to 0 eV": 0.57, "−0.3 to 0 eV": 0.69, "0 to 0.3 eV": 0.73, "0 to 1.5 eV": 0.77}, "shares_at_the_fermi_level_percent": {"Ca 3d": 53, "the rest": 47}, "states_at_the_fermi_level_per_eV_per_atom_of_its_element": {"Ca 3d": 0.77, "Zn 3d": 0.005}}, "structure": {"cell": {"a": 9.632, "b": 11.583, "c": 6.36}, "sites": [["Ca", "4c", 0, 0.0775, 0.25], ["Ca", "8g", 0.1773, 0.7678, 0.25], ["Mg", "8e", 0.3377, 0, 0], ["Zn", "4c", 0, 0.3398, 0.25]], "relaxed_in": "r²SCAN", "starting_structure": "a calculated one from the Alexandria database"}, "ground_state": {"method": "r²SCAN", "program": "our DFT code", "energy_above_hull_meV_per_atom": 95, "magnetic_order": "ferromagnetic", "kind_of_order_is_decided_in_this_method": false}, "notes_on_the_results": {"notes": ["Within 1.5 eV of the Fermi level the density of states, per eV and atom and averaged over about 0.1 eV, is highest (0.97) at the upper end of that range. Within 1.5 eV of the Fermi level it is lowest (0.37) at the lower end of that range.", "The rest of the states lies in shells that aren't named, such as most elements' outer s, or in no orbital, as between the atoms. At the Fermi level it is so large that the named shells are a poor description. Most metals' empty p shells aren't projected on, so their neighbours' counts and shares take in part of that weight.", "The remaining notes are on the crystal's structure and ground state.", "Another structure of this formula, one from Alexandria in space group P4/mmm, lies 69 meV per atom below the crystal.", "The magnetic order is undecided, since the lowest states are too close to rank with confidence. DFT often gives a metal weak moments that the real one lacks, so this one's may not be real."]}, "run_times": {"this_property": ["Our DFT code, r²SCAN single point with density of states, 4 runs (12 atoms, 150 k-points, 891-point k-mesh for the density of states, spin-polarised): 64 s to 1.7 min each on 16 vCPUs, summing to 5.6 min.", "Of these, the runs added for the analysis of the shells (methods run: r²SCAN) used 46 vCPU-minutes.", "Of these, the runs added for the analysis of the Fermi level (methods run: r²SCAN) used 45 vCPU-minutes.", "A calculation may also rest on runs that weren't added for it."]}}